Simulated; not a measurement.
{"formula": "TaNbGaB", "space_group": "P-3m1", "property": "optical response and colour of a metal", "method": {"name": "r²SCAN", "program": "dft", "known_error": "In our tests on 21 metals, its reflectance near 633 nm missed the measured one by 4 percentage points in the median, but by 19 to 28 in copper, TiN and AuAl₂, and in an earlier test by 38 in VN."}, "notes": ["The spectrum is that of independent particles, without local fields or spin–orbit coupling. The free electrons' damping isn't calculated, but taken as 0.1 eV. The transitions between bands are smeared by 0.1 eV, and their lifetimes, which would smooth peaks and dips, are left out.", "A reflectance is a flat surface's at normal incidence, and the colour is that of its mirror reflection in daylight. They and ε are means over polarisations. The film is free-standing and has that mean ε, and the sunlight is AM1.5G. The sphere is far smaller than the wavelength, and a value for a range is a mean over photon energy. The dip is the lowest clear local minimum from 390 to 750 nm, and its place is only rough.", "The lowest plasmon is taken as the first energy at which ε₁ rises through zero with an ε₂ under 2, or under 5 if that zero is sharp. The strongest peak of energy loss can lie far higher. Over 8 eV ε₁ often grazes zero, so the plasmon can be many eV wide, and another zero could have counted. Its energy hasn't been tested against measurement."], "values": {"unscreened_plasma_energy_of_free_electrons_eV": 3.58, "polarisation_of_plasmon_and_onset": "none, as they are those of the mean ε", "lowest_plasmon_eV": 20.03, "interband_onset_eV": null, "reflectance_percent": {"450 nm": 45, "550 nm": 46, "633 nm": 48, "650 nm": 48}, "permittivity_at_633_nm": {"ε1": 6.5, "ε2": 18}, "dip_in_reflectance": {"wavelength_nm": 480, "reflectance_percent": 44}, "interband_ε2": {"0.5 eV": 32, "0.75 eV": 28, "1 eV": 27, "1.25 eV": 26, "1.5 eV": 21, "2 eV": 18, "3 eV": 18, "5 eV": 12}, "colour_CIELAB": {"L*": 74, "a*": 2, "b*": 1, "C*": 2}, "sunlight_absorbed_by_an_opaque_piece_percent": 49, "daylight_through_a_10_nm_film_percent": 26, "width_of_hyperbolic_range_eV": 0.0, "absorption_of_a_small_sphere_in_water_um2_per_um3": {"400 to 700 nm": 11, "700 to 1350 nm": 5.2}, "mean_interband_ε2_from_800_to_2500_nm": 26}, "structure": {"cell": {"a": 3.195, "c": 13.562}, "sites": [["Ta", "2d", "1/3", "2/3", 0.0918], ["Nb", "2d", "1/3", "2/3", 0.4068], ["Ga", "2d", "1/3", "2/3", 0.7507], ["B", "1a", 0, 0, 0], ["B", "1b", 0, 0, 0.5]], "relaxed_in": "r²SCAN", "starting_structure": "a calculated one from the Open Quantum Materials Database"}, "ground_state": {"method": "r²SCAN", "program": "dft", "energy_above_hull_meV_per_atom": 116, "magnetic_order": "none"}, "notes_on_the_results": {"notes": ["The mean ε₁ first rises through zero at 0.74 eV, but with an ε₂ of 31 that is too damped to count as a plasmon. The lowest zero that is sharp, or has little loss, is the plasmon at 20.03 eV.", "Up to 8 eV, the mean ε₂ of the transitions between bands has a local peak of 19 at 3.3 eV. It is already over 1 at 0.3 eV, the lowest energy that is looked at, so no onset is given. A clear window, in which it stays under 1 just above the plasmon, is looked for only where the plasmon lies under 5 eV.", "At 633 nm, depending on the polarisation, it reflects 49% across c and 45% along c, a contrast of 5 points by the unrounded values.", "The absorption of a small sphere of it in water has no strong, clear peak between 0.5 and 5 eV, but rises to 43 μm² per μm³ by 5 eV. The sphere's plasmon needs ε₁ near −3.5 and a small ε₂.", "From 5.22 eV to 6.16 eV, ε₁ is negative for one polarisation and positive for another, and that is the widest of several such stretches. But to count as hyperbolic it has to be larger in size than ε₂ in both, and no such range is 0.05 eV wide. Within that stretch it comes nearest at 5.55 eV, where ε is −2.0 + 13i across c and 1.9 + 12i along c."]}, "run_times": {"this_property": ["r²SCAN single point with independent-particle optics (8 atoms, 784 k-points, 100 bands, k·p interpolation between the k-points): 81 s on 4 vCPUs (Intel Xeon)."]}}